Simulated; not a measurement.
{"formula": "BaAu2In", "space_group": "P6_3/mmc", "property": "orbital make-up of the electronic states", "method": {"name": "r²SCAN, with Löwdin's projections of the states", "program": "our DFT code", "known_error": "In our tests on 61 crystals, our DFT code and VASP agreed within 0.05 eV on a centre and 1 point on a share nine times in ten, but another choice of orbitals often changes a share by 10 to 60% of itself, and typically moves a centre by 0.1 eV, or by 0.3 for an early metal's d and 0.7 for a metal's p."}, "notes": ["Our DFT code projects the states on free atoms' orbitals, made orthogonal by Löwdin's method, and our own script averages over energy, so counts and shares are approximate.", "A shell's centre is the mean energy of the middle 80% of its filled states, over all its element's atoms, and its marks are the means around their 10% and 90% points. Its count includes its share of the bonds, so a formally empty shell has one too.", "Energies are from the Fermi level, and states are counted down to −12 eV, or −17 for Ba 5p, In 5s and In 5p. A shell may have gaps between its marks, so its centre is a mean and needn't be a level. Weight in a distant band can pull a mark far out, and the centre too.", "Densities of states are of both spins, and are converged to about 5%, except beside narrow peaks and in dips. Those at the Fermi level are averaged over about 0.1 eV, so beside a steep edge they take in its tail.", "The rest of the states lies in shells that aren't named, such as most elements' outer s, or in no orbital, as between the atoms. Most metals' empty p shells aren't projected on, so their neighbours' counts and shares take in part of that weight.", "The empty d shell of Ba is projected on for the shares, and not for the counts.", "The d shell of Ba is wide enough to take in part of the neighbours' states, so its weight at the Fermi level can be too high.", "These states are calculated without spin–orbit coupling, which would split Au 5d, Ba 5p and In 5p."], "values": {"filled_shells": {"Ba 5p": {"electrons_per_atom": 6.0, "centre_eV": -14.02, "lower_mark_eV": -14.1, "upper_mark_eV": -13.9}, "Au 5d": {"electrons_per_atom": 9.7, "centre_eV": -4.63, "lower_mark_eV": -5.7, "upper_mark_eV": -3.7}, "In 5s": {"electrons_per_atom": 1.5, "centre_eV": -5.8, "lower_mark_eV": -8.1, "upper_mark_eV": -1.4}, "In 5p": {"electrons_per_atom": 2.6, "centre_eV": -2.82, "lower_mark_eV": -6.4, "upper_mark_eV": -0.2}}, "states_at_the_fermi_level_per_eV_per_atom": 0.51, "mean_states_per_eV_per_atom_in_ranges_from_the_fermi_level": {"−1.5 to 0 eV": 0.35, "−0.3 to 0 eV": 0.51, "0 to 0.3 eV": 0.52, "0 to 1.5 eV": 0.51}, "shares_at_the_fermi_level_percent": {"In 5p": 47, "Ba 5d": 24, "Au 5d": 9, "In 5s": 3, "the rest": 17}, "states_at_the_fermi_level_per_eV_per_atom_of_its_element": {"Ba 5d": 0.5, "Au 5d": 0.088, "In 5s": 0.065, "In 5p": 0.96}}, "structure": {"cell": {"a": 4.79, "c": 11.191}, "sites": [["Ba", "2c", "1/3", "2/3", 0.25], ["Au", "4f", "1/3", "2/3", 0.5558], ["In", "2a", 0, 0, 0]], "relaxed_in": "r²SCAN", "starting_structure": "a calculated one from the Alexandria database"}, "ground_state": {"method": "r²SCAN", "program": "our DFT code", "energy_above_hull_meV_per_atom": 80, "magnetic_order": "none"}, "notes_on_the_results": {"notes": ["Within 1.5 eV of the Fermi level the density of states, per eV and atom and averaged over about 0.1 eV, is highest (0.78) at +0.70 eV. It stays above half of that from −0.47 to +1.08 eV. Within 1.5 eV of the Fermi level it is lowest (0.26) at −1.10 eV.", "The remaining notes are on the crystal's structure and ground state.", "Another structure of this formula, one from Alexandria in space group Pnma, lies 37 meV per atom below the crystal."]}, "run_times": {"this_property": ["Our DFT code, r²SCAN single point with density of states, 2 runs (8 atoms, 324 k-points, 1,536-point k-mesh for the density of states): 9 to 10 s each on 16 vCPUs (AMD EPYC).", "Of these, the runs added for the analysis of the shells (methods run: r²SCAN) used 2.4 vCPU-minutes.", "Of these, the runs added for the analysis of the Fermi level (methods run: r²SCAN) used 2.7 vCPU-minutes.", "A calculation may also rest on runs that weren't added for it."]}}